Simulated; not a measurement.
{"formula": "Sr2Au2SbP", "space_group": "P-6m2", "property": "orbital make-up of the electronic states", "method": {"name": "r²SCAN+rVV10, with Löwdin's projections of the states", "program": "our DFT code", "known_error": "In our tests on 61 crystals, our DFT code and VASP agreed within 0.05 eV on a centre and 1 point on a share nine times in ten, but another choice of orbitals often changes a share by 10 to 60% of itself, and typically moves a centre by 0.1 eV, or by 0.3 for an early metal's d and 0.7 for a metal's p."}, "notes": ["Our DFT code projects the states on free atoms' orbitals, made orthogonal by Löwdin's method, and our own script averages over energy, so counts and shares are approximate.", "A shell's centre is the mean energy of the middle 80% of its filled states, over all its element's atoms, and its marks are the means around their 10% and 90% points. Its count includes its share of the bonds, so a formally empty shell has one too.", "Energies are from the Fermi level, and states are counted down to −12 eV, or −17 for Sb 5s, Sb 5p and P 3p. A shell may have gaps between its marks, so its centre is a mean and needn't be a level. Weight in a distant band can pull a mark far out, and the centre too.", "Densities of states are of both spins, and are converged to about 5%, except beside narrow peaks and in dips. Those at the Fermi level are averaged over about 0.1 eV, so beside a steep edge they take in its tail.", "The rest of the states lies in shells that aren't named, such as most elements' outer s, or in no orbital, as between the atoms. Most metals' empty p shells aren't projected on, so their neighbours' counts and shares take in part of that weight.", "The empty d shell of Sr is projected on for the shares, and not for the counts.", "The d shell of Sr is wide enough to take in part of the neighbours' states, so its weight at the Fermi level can be too high.", "These states are calculated without spin–orbit coupling, which would split Au 5d and Sb 5p."], "structure": {"cell": {"a": 4.538, "c": 8.534}, "sites": [["Sr", "2g", 0, 0, 0.2364], ["Au", "1c", "1/3", "2/3", 0], ["Au", "1f", "2/3", "1/3", 0.5], ["Sb", "1d", "1/3", "2/3", 0.5], ["P", "1e", "2/3", "1/3", 0]], "relaxed_in": "r²SCAN+rVV10", "starting_structure": "a calculated one from the Open Quantum Materials Database"}, "values": {"filled_shells": {"Au 5d": {"electrons_per_atom": 9.7, "centre_eV": -5.51, "lower_mark_eV": -6.5, "upper_mark_eV": -4.1}, "Sb 5s": {"electrons_per_atom": 1.7, "centre_eV": -10.24, "lower_mark_eV": -11.2, "upper_mark_eV": -4.3}, "Sb 5p": {"electrons_per_atom": 4.4, "centre_eV": -3.33, "lower_mark_eV": -6.7, "upper_mark_eV": -1.4}, "P 3p": {"electrons_per_atom": 4.4, "centre_eV": -3.46, "lower_mark_eV": -6.5, "upper_mark_eV": -1.7}}, "states_at_the_fermi_level_per_eV_per_atom": 0.066, "mean_states_per_eV_per_atom_in_ranges_from_the_fermi_level": {"−1.5 to 0 eV": 0.11, "−0.3 to 0 eV": 0.049, "0 to 0.3 eV": 0.13, "0 to 1.5 eV": 0.45}, "shares_at_the_fermi_level_percent": {"Sb 5p": 30, "Sr 4d": 18, "P 3p": 15, "Au 5d": 12, "Sb 5s": 1, "the rest": 25}, "states_at_the_fermi_level_per_eV_per_atom_of_its_element": {"Sr 4d": 0.035, "Au 5d": 0.024, "Sb 5s": 0.002, "Sb 5p": 0.12, "P 3p": 0.059}}, "ground_state": {"method": "r²SCAN+rVV10", "program": "our DFT code", "energy_above_hull_meV_per_atom": 48, "magnetic_order": "none"}, "notes_on_the_results": {"notes": ["Within 1.5 eV of the Fermi level the density of states, per eV and atom and averaged over about 0.1 eV, is highest (0.83) at +0.60 eV. It stays above half of that from +0.33 to +0.97 eV. Within 1.5 eV of the Fermi level it is lowest (0.025) at −0.10 eV."]}, "run_times": {"this_property": ["Our DFT code, r²SCAN+rVV10 single point with density of states, 2 runs (6 atoms, 324 k-points, 2,312-point k-mesh for the density of states): 15 to 16 s each on 16 vCPUs (AMD EPYC).", "Of these, the runs added for the analysis of the shells (methods run: r²SCAN+rVV10) used 4.3 vCPU-minutes.", "Of these, the runs added for the analysis of the Fermi level (methods run: r²SCAN+rVV10) used 4.0 vCPU-minutes.", "A calculation may also rest on runs that weren't added for it."]}}